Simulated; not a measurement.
{"material": "LaB₆ on c-BN(001)", "family": "contacts to nitride semiconductors", "design": {"semiconductor": "c-BN", "face": "(001)", "contact": "LaB6"}, "name": "LaB₆ on c-BN(001)", "semiconductor": "c-BN", "semiconductor_face": "(001)", "contact": "LaB6", "contact_structure": "relaxed from COD 2104747", "contact_space_group": "Pm-3m", "spin": "none, so any magnetic order is left out", "terminating_element": null, "segregated_element": null, "method": "Periodic cells of alternating semiconductor and contact, each with two interfaces and its own orientation of the contact, which takes the strain. The learned potential PET-MAD chose each cell's endings and arrangement. Our DFT code then relaxed all but the semiconductor's middle in r²SCAN (PAW, 480 eV). A barrier joins r²SCAN's Fermi level to the bulk's HSE06 band edges through the electrostatic potential in that middle, with spin–orbit coupling in the valence edge. It and the interface energy are means of the cell's two interfaces. The interface energy is against the bulk semiconductor and the strained contact, whose strain energy is the learned potential's, at the chemical potentials given, which are in the middle of any range that is left free, and against the pure element for any added atoms. That with no reservoir has each cell at the potentials that favour it least, of those that the two crystals allow. A relaxation has settled once its forces are under 0.12 eV/Å and the next step promises under 0.03 eV, or once they are under 0.35 eV/Å and two steps have gained under 0.03 eV.", "check_against_measurements": {"summary": "This method failed its comparison with measurements on such contacts. Against published electron barriers of 13 contacts on GaN and AlN, it was 1.16 eV off (root mean square), though studies of n-type and p-type layers differ by more than that among themselves. Within one study, the difference between two contacts was 1.00 eV off, which is worse than the 0.42 eV of predicting none. AlGaN₂, BN, most compounds and interface energies are unchecked. That comparison came before the search was made to favour stoichiometric faces, and a rerun of most of its cases was still worse than predicting none. The calculated gaps of GaN and AlN are 3.15 and 5.61 eV, against a measured 3.43 (Liu et al., MRS Proceedings) and 6.02 (Physical Review B 82, 075208, 2010). So these values are this method's, and aren't known to be a real contact's.", "properties": {}}, "notes": ["with one cell, the barrier is that of the arrangement found, and another search could give a different one", "every interface is clean and at 0 K; the search lets the outer 3 to 4 Å of each crystal mix, which for a reactive metal can take up most or all of the contact, as that may be only 11 Å thick", "the search is short and can miss the lowest arrangement, and the barriers have no image lowering or band bending", "the k-mesh is shifted to leave out the zone's centre, so states at a band's very edge aren't sampled; a negative barrier means that the Fermi level lies in the band, and its size is rough", "VASP supplied the band edges' small steps from the k-mesh to the true extrema, and the spin–orbit shift", "in choosing the cells, any more or less N than a stoichiometric face has was priced at whichever end of the semiconductor's range of chemical potentials favours it least"], "electron_barrier_eV": 2.24, "hole_barrier_eV": 3.55, "hse06_band_gap_eV": 5.78, "interface_energy_J_per_m2": 4.09, "interface_energy_with_no_reservoir_J_per_m2": 4.9, "values_are": "means over the cells", "cells_without_a_result": 0, "barrier_standard_error_eV": 0.27, "barrier_standard_error_is": "from the 0.27 eV by which such a contact's cells usually scatter", "chemical_potentials_against_the_elements_eV": {"B": -0.37, "N": -2.27, "La": -2.2}, "cells": [{"contact_face": "(100)", "contact_strains_percent": [-2.7, -2.7], "area_angstrom2": 32.6, "formula": "B86La8N47", "electron_barrier_eV": 2.24, "hole_barrier_eV": 3.55, "interface_energy_J_per_m2": 4.09, "rough_electron_barriers_at_the_semiconductors_upper_and_lower_faces_from_the_field_in_its_middle_eV": [2.31, 2.17], "k_mesh": [6, 6, 1], "largest_force_eV_per_angstrom": 0.139, "relaxation_settled": true, "thickest_mixed_layer_angstrom": 0.0, "contact_atoms": 48, "contact_atoms_over_3.6_angstrom_from_the_semiconductors": 36, "structure_from_the_learned_potential": {"lattice_angstrom": [[2.555, 5.11, 0.0], [-5.11, 2.555, 0.0], [0.65, 1.49, 32.524]], "species": ["B", "B", "B", "B", "B", "B", "B", "B", "B", "B", "La", "La", "B", "B", "N", "N", "N", "B", "B", "B", "B", "B", "N", "N", "N", "N", "N", "B", "B", "B", "B", "B", "N", "N", "N", "N", "N", "B", "B", "B", "B", "B", "N", "N", "N", "N", "N", "B", "B", "B", "B", "B", "N", "N", "N", "N", "N", "B", "B", "B", "B", "B", "N", "N", "N", "N", "N", "B", "B", "B", "B", "B", "N", "N", "N", "N", "N", "B", "B", "B", "B", "B", "N", "N", "N", "N", "N", "B", "B", "B", "B", "B", "N", "N", "N", "N", "N", "B", "B", "B", "B", "B", "N", "N", "N", "B", "N", "B", "B", "La", "La", "B", "B", "B", "B", "B", "B", "B", "B", "B", "B", "B", "B", "La", "La", "B", "B", "B", "B", "B", "B", "B", "B", "B", "B", "B", "B", "La", "La", "B", "B"], "cartesian_positions_angstrom": [[-4.276, 3.627, -11.935], [-0.69, 0.576, -11.866], [-2.753, 2.865, -11.871], [-3.506, 5.158, -11.855], [-1.978, 4.401, -11.839], [-2.226, 1.342, -11.824], [1.112, 4.168, -11.797], [-0.428, 4.939, -11.773], [-3.194, 3.933, -10.583], [0.804, 5.375, -10.482], [-0.549, 2.8, -10.114], [-1.948, 6.466, -9.888], [-3.557, 3.837, -8.923], [1.117, 5.711, -8.455], [-3.776, 5.105, -8.14], [-3.749, 2.622, -8.063], [-1.294, 2.233, -8.025], [-5.068, 2.607, -7.27], [-0.028, 2.505, -7.225], [-2.525, 2.504, -7.192], [0.159, 5.159, -7.165], [-2.807, 5.113, -7.05], [-0.004, 3.853, -6.386], [-2.54, 6.391, -6.35], [-2.509, 3.846, -6.317], [-0.022, 6.365, -6.264], [0.029, 1.269, -6.274], [-1.259, 3.85, -5.405], [1.277, 3.845, -5.405], [-1.271, 6.378, -5.382], [-1.254, 1.273, -5.381], [-3.834, 3.818, -5.374], [1.281, 2.562, -4.518], [1.282, 5.102, -4.512], [-1.271, 2.561, -4.518], [-3.827, 2.551, -4.5], [-1.279, 5.108, -4.502], [0.002, 5.11, -3.598], [-2.545, 2.556, -3.602], [-2.552, 5.11, -3.599], [0.006, -0.004, -3.596], [0.001, 2.561, -3.606], [0.0, 6.387, -2.71], [-2.555, 3.832, -2.71], [-2.555, 6.387, -2.71], [0.0, 1.278, -2.71], [0.0, 3.832, -2.71], [1.278, 3.832, -1.807], [-1.278, 1.278, -1.807], [-1.278, 3.832, -1.807], [-1.278, 6.387, -1.807], [-3.832, 3.832, -1.807], [1.278, 5.11, -0.903], [-1.278, 2.555, -0.903], [-1.278, 5.11, -0.903], [-3.832, 2.555, -0.903], [-3.832, 5.11, -0.903], [-2.555, 5.11, 0.0], [0.0, 0.0, 0.0], [0.0, 2.555, 0.0], [0.0, 5.11, 0.0], [-2.555, 2.555, 0.0], [-2.555, 6.387, 0.903], [0.0, 1.278, 0.903], [0.0, 3.832, 0.903], [0.0, 6.387, 0.903], [-2.555, 3.832, 0.903], [-1.278, 3.832, 1.807], [-1.278, 6.387, 1.807], [-3.832, 3.832, 1.807], [1.278, 3.832, 1.807], [-1.278, 1.278, 1.807], [-1.278, 5.11, 2.71], [-3.832, 2.555, 2.71], [-3.832, 5.11, 2.71], [1.278, 5.11, 2.71], [-1.278, 2.555, 2.71], [0.005, 2.537, 3.609], [0.003, 5.104, 3.605], [-2.557, 2.553, 3.601], [-2.556, 5.105, 3.611], [-0.001, -0.003, 3.611], [0.008, 3.818, 4.51], [-2.551, 1.279, 4.505], [-2.57, 3.826, 4.517], [-2.56, 6.393, 4.526], [-0.005, 1.258, 4.529], [-1.281, 3.811, 5.353], [-1.267, 6.42, 5.4], [-1.285, 1.267, 5.409], [1.285, 3.803, 5.42], [-3.849, 3.827, 5.44], [-1.264, 5.156, 6.255], [-1.273, 2.545, 6.274], [-3.842, 5.092, 6.354], [1.259, 5.105, 6.372], [-3.822, 2.573, 6.392], [-0.047, 4.835, 7.009], [-2.502, 2.692, 7.15], [-2.518, 5.119, 7.193], [-0.016, 2.522, 7.257], [2.545, 5.1, 7.396], [-0.286, 3.874, 8.034], [-2.519, 6.322, 8.152], [-0.084, 1.3, 8.228], [-1.831, 3.898, 8.401], [-2.312, 2.384, 8.566], [-1.193, 1.641, 9.172], [-2.359, 5.423, 9.253], [-3.843, 2.971, 10.295], [0.15, 4.214, 10.417], [-1.179, 1.626, 10.952], [-2.463, 5.545, 10.978], [-1.579, 2.819, 12.217], [-2.085, 4.359, 12.221], [-2.339, 1.296, 12.25], [-0.046, 2.058, 12.257], [-3.613, 5.117, 12.259], [-1.314, 5.888, 12.27], [-2.842, 6.658, 12.288], [-0.807, 0.529, 12.289], [-1.196, 1.696, 13.511], [-2.461, 5.484, 13.512], [0.1, 4.227, 14.385], [-3.74, 2.944, 14.382], [-1.19, 1.688, 15.213], [-2.469, 5.493, 15.208], [-1.574, 2.824, 16.478], [-2.85, 6.658, 16.451], [-2.34, 1.293, 16.462], [-3.617, 5.125, 16.469], [-0.044, 2.057, 16.479], [-1.318, 5.89, 16.452], [-0.808, 0.529, 16.465], [-2.085, 4.359, 16.473], [-1.202, 1.664, 17.735], [-2.453, 5.519, 17.709], [0.094, 4.222, 18.546], [-3.738, 2.953, 18.564], [-1.212, 1.67, 19.451], [-2.451, 5.52, 19.394]]}, "structure_relaxed_in_r2scan": {"lattice_angstrom": [[2.555, 5.11, 0.0], [-5.11, 2.555, 0.0], [0.588, 1.427, 32.432]], "species": ["B", "B", "B", "B", "B", "B", "B", "B", "B", "B", "La", "La", "B", "B", "N", "N", "N", "B", "B", "B", "B", "B", "N", "N", "N", "N", "N", "B", "B", "B", "B", "B", "N", "N", "N", "N", "N", "B", "B", "B", "B", "B", "N", "N", "N", "N", "N", "B", "B", "B", "B", "B", "N", "N", "N", "N", "N", "B", "B", "B", "B", "B", "N", "N", "N", "N", "N", "B", "B", "B", "B", "B", "N", "N", "N", "N", "N", "B", "B", "B", "B", "B", "N", "N", "N", "N", "N", "B", "B", "B", "B", "B", "N", "N", "N", "N", "N", "B", "B", "B", "B", "B", "N", "N", "N", "B", "N", "B", "B", "La", "La", "B", "B", "B", "B", "B", "B", "B", "B", "B", "B", "B", "B", "La", "La", "B", "B", "B", "B", "B", "B", "B", "B", "B", "B", "B", "B", "La", "La", "B", "B"], "cartesian_positions_angstrom": [[-4.2, 3.683, -11.942], [-0.61, 0.626, -11.876], [-2.677, 2.899, -11.884], [-3.427, 5.201, -11.848], [-1.892, 4.427, -11.9], [-2.153, 1.38, -11.845], [1.198, 4.206, -11.821], [-0.354, 4.961, -11.83], [-3.119, 3.984, -10.581], [0.863, 5.42, -10.488], [-0.463, 2.86, -10.122], [-1.83, 6.515, -10.017], [-3.555, 3.846, -8.934], [1.0, 5.729, -8.573], [-3.786, 5.108, -8.148], [-3.804, 2.625, -8.074], [-1.324, 2.247, -8.067], [-5.085, 2.604, -7.252], [-0.045, 2.498, -7.253], [-2.55, 2.493, -7.239], [0.172, 5.158, -7.214], [-2.805, 5.117, -7.087], [-0.008, 3.847, -6.391], [-2.555, 6.393, -6.347], [-2.524, 3.845, -6.332], [-0.018, 6.364, -6.274], [0.007, 1.27, -6.281], [-1.271, 3.851, -5.439], [1.262, 3.839, -5.425], [-1.274, 6.37, -5.409], [-1.276, 1.281, -5.4], [-3.841, 3.822, -5.403], [1.275, 2.56, -4.516], [1.275, 5.104, -4.513], [-1.273, 2.565, -4.517], [-3.833, 2.551, -4.512], [-1.279, 5.105, -4.51], [-0.002, 5.108, -3.609], [-2.554, 2.557, -3.615], [-2.554, 5.109, -3.612], [-0.001, -0.004, -3.61], [-0.003, 2.559, -3.613], [0.0, 6.387, -2.71], [-2.555, 3.832, -2.71], [-2.555, 6.387, -2.71], [0.0, 1.278, -2.71], [0.0, 3.832, -2.71], [1.278, 3.832, -1.807], [-1.278, 1.278, -1.807], [-1.278, 3.832, -1.807], [-1.278, 6.387, -1.807], [-3.832, 3.832, -1.807], [1.278, 5.11, -0.903], [-1.278, 2.555, -0.903], [-1.278, 5.11, -0.903], [-3.832, 2.555, -0.903], [-3.832, 5.11, -0.903], [-2.555, 5.11, 0.0], [0.0, 0.0, 0.0], [0.0, 2.555, 0.0], [0.0, 5.11, 0.0], [-2.555, 2.555, 0.0], [-2.555, 6.387, 0.903], [0.0, 1.278, 0.903], [0.0, 3.832, 0.903], [0.0, 6.387, 0.903], [-2.555, 3.832, 0.903], [-1.278, 3.832, 1.807], [-1.278, 6.387, 1.807], [-3.832, 3.832, 1.807], [1.278, 3.832, 1.807], [-1.278, 1.278, 1.807], [-1.278, 5.11, 2.71], [-3.832, 2.555, 2.71], [-3.832, 5.11, 2.71], [1.278, 5.11, 2.71], [-1.278, 2.555, 2.71], [0.003, 2.545, 3.611], [0.001, 5.113, 3.608], [-2.556, 2.554, 3.609], [-2.557, 5.11, 3.616], [-0.002, -0.001, 3.616], [0.01, 3.826, 4.5], [-2.557, 1.283, 4.51], [-2.56, 3.831, 4.514], [-2.556, 6.396, 4.523], [-0.005, 1.264, 4.523], [-1.272, 3.814, 5.368], [-1.271, 6.423, 5.421], [-1.287, 1.265, 5.422], [1.285, 3.81, 5.429], [-3.848, 3.834, 5.446], [-1.274, 5.156, 6.255], [-1.266, 2.539, 6.27], [-3.834, 5.097, 6.347], [1.26, 5.093, 6.369], [-3.826, 2.585, 6.389], [-0.051, 4.85, 7.024], [-2.496, 2.69, 7.158], [-2.52, 5.117, 7.202], [-0.013, 2.524, 7.273], [2.55, 5.102, 7.414], [-0.291, 3.889, 8.038], [-2.519, 6.311, 8.159], [-0.071, 1.299, 8.219], [-1.843, 3.899, 8.393], [-2.298, 2.39, 8.568], [-1.164, 1.658, 9.19], [-2.352, 5.42, 9.279], [-3.799, 2.949, 10.383], [0.124, 4.201, 10.466], [-1.159, 1.629, 10.942], [-2.454, 5.536, 10.979], [-1.57, 2.819, 12.25], [-2.082, 4.346, 12.241], [-2.332, 1.278, 12.257], [-0.033, 2.054, 12.268], [-3.611, 5.112, 12.28], [-1.308, 5.886, 12.28], [-2.836, 6.66, 12.274], [-0.801, 0.518, 12.262], [-1.197, 1.686, 13.518], [-2.464, 5.492, 13.52], [0.094, 4.218, 14.357], [-3.734, 2.94, 14.335], [-1.184, 1.664, 15.168], [-2.457, 5.488, 15.161], [-1.563, 2.811, 16.427], [-2.842, 6.643, 16.405], [-2.334, 1.277, 16.421], [-3.609, 5.104, 16.414], [-0.027, 2.043, 16.422], [-1.304, 5.876, 16.404], [-0.796, 0.507, 16.41], [-2.074, 4.339, 16.411], [-1.181, 1.653, 17.679], [-2.452, 5.494, 17.65], [0.088, 4.209, 18.469], [-3.727, 2.937, 18.474], [-1.176, 1.655, 19.339], [-2.439, 5.48, 19.283]]}}], "notes_on_the_results": {"notes": ["the search could add or remove atoms at the chemical potentials given, as if from a reservoir, and the interface energy includes what that gained; had the two crystals been their only source, with pure elements left over, the same cells would give 4.90 J/m², or less if those elements reacted in turn"]}, "run_times": ["structure search with the learned potential PET-MAD (141 atoms): 1,076 s on 16 vCPUs (AMD EPYC).", "r²SCAN relaxation in our DFT code (141 atoms): 195 s on 16 vCPUs (Intel Xeon).", "r²SCAN single point in our DFT code (141 atoms): 374 s on 16 vCPUs (Intel Xeon)."]}